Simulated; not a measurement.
{"formula": "HfS2", "space_group": "P-3m1", "property": "electric field gradients and quadrupole couplings", "method": {"name": "r²SCAN+rVV10", "program": "dft", "known_error": "In our tests on 74 crystals, 83 quadrupole couplings of various elements lay typically 10% from the measured ones, and within 25% four times in five, though small ones can be far off."}, "notes": ["The gradients are for atoms at rest. Vzz is the tensor's principal value of largest size. A coupling is the size of eQVzz/h, for the isotope's tabulated quadrupole moment Q (Stone, IAEA, INDC(NDS)-0833, 2021).", "Spin–orbit coupling is left out, which can move the gradients at and beside Hf. In our tests it moved some heavy elements' by next to nothing, and Bi's in Bi₂Se₃ by over half.", "The remaining notes are on the crystal's structure and ground state.", "A crystal with this formula and space group has been made, but this one began from another, predicted structure, and needn't have the same arrangement of atoms.", "The gap in r²SCAN+rVV10 is typically 20 to 30% too narrow, by our tests."], "caution": "The crystal's structure or ground state is in some doubt; see the notes after the results.", "structure": {"cell": {"a": 3.63, "c": 5.88}, "sites": [["Hf", "1a", 0, 0, 0], ["S", "2d", "1/3", "2/3", 0.2446]], "relaxed_in": "r²SCAN+rVV10", "starting_structure": "a guess, made by putting other elements into another crystal's structure, and relaxing or resizing it with learned potentials"}, "values": {"sites": {"Hf": {"Vzz_1e21_V_per_m2": -1.49, "asymmetry": 0.0, "isotope": "177Hf", "quadrupole_coupling_size_MHz": 121, "highest_NQR_line_MHz": 26.0}, "S": {"Vzz_1e21_V_per_m2": -0.42, "asymmetry": 0.0, "Vzz_axis": "along c", "isotope": "33S", "quadrupole_coupling_size_MHz": 0.698, "highest_NQR_line_MHz": 0.349}}}, "ground_state": {"method": "r²SCAN+rVV10", "program": "dft", "energy_above_hull_meV_per_atom": 0, "magnetic_order": "none"}, "notes_on_the_results": {"notes": ["By Löwdin's projections, S's p orbital along the axis of Vzz holds 1.56 electrons, and the two across it 1.53 each on average. These counts move charge from anions to cations, so they compare only between sites with like neighbours, and to about 0.03 electron. In our tests an imbalance of under 0.2 electron followed the gradient poorly.", "The remaining notes are on the crystal's structure and ground state.", "The crystal's relaxation began in space group P-3m1 with 9 atoms in the primitive cell, and ended within 0.03 Å of a smaller cell in that group.", "Only estimates put some other structures of this formula higher, so one may still be lower. They rest on stored DFT results in the DFT code's r²SCAN, shifted by a fit to the scale of the DFT code's r²SCAN+rVV10. Only the shift depends on structures that a learned potential relaxed."]}, "run_times": {"this_property": ["r²SCAN+rVV10 single point with electric field gradients (3 atoms, 700 k-points): 6 s on 4 vCPUs (AMD EPYC).", "r²SCAN+rVV10 single point (3 atoms, 700 k-points): 5 s on 4 vCPUs (AMD EPYC).", "Together these used 44 vCPU-seconds."]}}